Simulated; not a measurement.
{"formula": "HfTiNbRh", "space_group": "P4mm", "property": "Bader charges", "method": {"name": "r²SCAN, with Bader's analysis of the density", "program": "our DFT code", "known_error": "In our tests on over 100 crystals, our DFT code's and VASP's mean charges of an element differed by 0.01 e in the median, and by about 0.3 e at most, in perchlorates, where our DFT code's match a calculation with all the electrons."}, "notes": ["A Bader charge is not an oxidation state: in a salt it's usually smaller, and in an alloy it also counts how the atoms share the space.", "Our own script averages the atoms' charges, and gives any maximum of the density on a bond between two like atoms of a non-metal or metalloid to those atoms.", "Electrons between the atoms, as in an electride, count as an atom's unless the density has a maximum there.", "The values leave out spin–orbit coupling."], "values": {"mean_charges_e": {"Hf": 1.09, "Ti": 1.11, "Nb": -0.59, "Rh": -1.6}, "mean_basin_volumes_Å3": {"Hf": 15.0, "Ti": 11.3, "Nb": 21.1, "Rh": 21.6}}, "structure": {"cell": {"a": 3.195, "c": 6.752}, "sites": [["Hf", "1a", 0, 0, 0], ["Ti", "1a", 0, 0, 0.4722], ["Nb", "1b", 0.5, 0.5, 0.723], ["Rh", "1b", 0.5, 0.5, 0.2448]], "relaxed_in": "r²SCAN", "starting_structure": "a calculated one from the Alexandria database"}, "ground_state": {"method": "r²SCAN", "program": "our DFT code", "energy_above_hull_meV_per_atom": 65, "magnetic_order": "none"}, "run_times": {"this_property": ["Our DFT code, r²SCAN single point with Bader charges (4 atoms, 3,072 k-points): 29 s on 4 vCPUs (AMD EPYC)."]}}